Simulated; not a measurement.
{"material": "amorphous Al₀.₅Ga₀.₅O₁.₀₉N₀.₂₇ on Ge", "family": "amorphous insulators on silicon, germanium and other cubic channels", "design": {"channel": "Ge", "host": "Al", "guest": "Ga", "share": 0.5, "nitrogen": 0.2}, "what": "one periodic stack of amorphous Al₀.₅Ga₀.₅O₁.₀₉N₀.₂₇ and Ge(001), with two interfaces", "formula": "Al34Ga34Ge88N22O85", "method": "A stack is periodic, with two abrupt interfaces on Ge(001), and has no native oxide, interlayer, hydrogen or fixed charge. The insulator has just enough extra anions to take the electrons of the faces' cut bonds. The insulator was melted and quenched between the faces by the learned potential PET-MAD, with every mass set to 25 u, under restraints that keep the channel whole, its back bonds free of anions, the anions apart and the film unpolarised. Then r²SCAN relaxed it for up to about eight steps at one k-point, with the channel's inner planes held, and lined up the two sides by the potentials at their atoms. The insulator's edges are medians over 6 cells of the glass alone, which PET-MAD quenched and r²SCAN relaxed. They are from PBE0 with 1/ε∞ of exact exchange, in one snapshot of PET-MAD's zero-point and 300 K vibrations. The channel's edges are HSE06's at r²SCAN's lattice, with the valence edge raised as spin–orbit coupling raises r²SCAN's. The code is our DFT code, but for the channel's lattice and spin–orbit shift and the glass's ε∞, which are VASP's.", "check_against_measurements": {"summary": "This method failed its check, against internal photoemission from one group on 12 channels and photoemission from seven groups on silicon. Between channels, a change in the insulator's conduction edge over the channel's valence edge was 0.68 eV off (root mean square), where 0.5 was allowed and predicting no change gives 0.70. A change of insulator was 0.69 eV off for electrons, against 0.64, and 0.87 for holes, against 0.92. Without silica, both were about twice as far off as predicting no change. Against internal photoemission, the conduction edges of insulators other than silica lay 0.5 eV too low on silicon, on average, and 0.5 eV too high on germanium. Barriers for holes were 0.7 eV too high on average, and Al₂O₃'s and HfO₂'s on silicon 0.9 to 2.3 eV too high. Nine of the alloy channels weren't compared, SiGe among them. The channel's gap, which the barrier for electrons subtracts, is unchecked, as are the density, the permittivity and the bonds.", "properties": {}}, "caveats": ["The potential feels no long-range field, and it sets where the ions near the interface end up, and so the interface's dipole. Melting eight pairs again in r²SCAN moved their mean barriers by up to 0.7 eV, and the standard errors leave that out.", "A stack has a gap if r²SCAN gives it over 0.3 eV at its one k-point. The others are averaged in, and the mean is unsound if they are the majority.", "By our own rule, a cell is partly crystallised if its cations' strongest Bragg peak is over half a perfect crystal's. Glassy ones have 0.15 to 0.4 of it, and some lie between.", "The hybrid's gaps of these glasses can miss those of real films by about 2 eV either way. Silica's is 9.9 eV against a measured 8.9 (Afanas'ev and Stesmans, 2000)."], "against_photoemission": "This very pair wasn't compared. In the check's Al₂O₃ on Ge, the insulator's conduction edge over the channel's valence edge is 0.58 eV above one group's measured value, and the barrier for holes is 0.48 eV above what follows from that group's gap of the insulator. Nitrogen moves the valence edge, and this design may miss by another amount.", "this_stack": {"electron_barrier_ev": 0.585, "hole_barrier_ev": 3.659, "r2scan_gap_at_one_k_point_ev": 0.815}, "mean_of_all_stacks": {"electron_barrier_ev": 0.91, "hole_barrier_ev": 3.332, "percent_with_a_gap": 70.0}, "partly_crystallised": false, "strongest_bragg_peak_of_the_cations": 0.224, "mean_atom_of_the_channel_faces": {"bonds_to_insulator_anions": 2.0, "bonds_to_insulator_cations": 0.062, "bonds_along_the_face": 0.0, "share_with_under_four_bonds": 0.0}, "largest_force_left_ev_angstrom": 0.048, "quench_ps": 13.8, "structure_from_learned_potential": {"lattice_angstrom": [[11.361, 0.0, 0.0], [0.0, 11.361, 0.0], [0.0, 0.0, 33.194]], "sites_fractional": [["Ge", 0.002, 0.9846, 0.4326], ["Ge", 0.2834, 0.272, 0.425], ["Ge", 0.0061, 0.5069, 0.4306], ["Ge", 0.2885, 0.7876, 0.4353], ["Ge", 0.5041, 0.9892, 0.42], ["Ge", 0.7036, 0.1866, 0.4326], ["Ge", 0.4969, 0.477, 0.4204], ["Ge", 0.7818, 0.7773, 0.4267], ["Ge", 0.1253, 0.3761, 0.3878], ["Ge", 0.3788, 0.123, 0.3821], ["Ge", 0.1342, 0.8741, 0.3878], ["Ge", 0.374, 0.6293, 0.3882], ["Ge", 0.6348, 0.3532, 0.3847], ["Ge", 0.8749, 0.1166, 0.3897], ["Ge", 0.6371, 0.8706, 0.3809], ["Ge", 0.8882, 0.6309, 0.3854], ["Ge", 0.9983, 0.248, 0.3456], ["Ge", 0.248, 0.0004, 0.3425], ["Ge", 0.0078, 0.7535, 0.3425], ["Ge", 0.2486, 0.5027, 0.3441], ["Ge", 0.5016, 0.2492, 0.3404], ["Ge", 0.7559, 0.0028, 0.3413], ["Ge", 0.5007, 0.7472, 0.3428], ["Ge", 0.7545, 0.5, 0.3451], ["Ge", 0.125, 0.125, 0.2995], ["Ge", 0.375, 0.375, 0.2995], ["Ge", 0.125, 0.625, 0.2995], ["Ge", 0.375, 0.875, 0.2995], ["Ge", 0.625, 0.125, 0.2995], ["Ge", 0.875, 0.375, 0.2995], ["Ge", 0.625, 0.625, 0.2995], ["Ge", 0.875, 0.875, 0.2995], ["Ge", 0.0, 0.0, 0.2567], ["Ge", 0.25, 0.25, 0.2567], ["Ge", 0.0, 0.5, 0.2567], ["Ge", 0.25, 0.75, 0.2567], ["Ge", 0.5, 0.0, 0.2567], ["Ge", 0.75, 0.25, 0.2567], ["Ge", 0.5, 0.5, 0.2567], ["Ge", 0.75, 0.75, 0.2567], ["Ge", 0.125, 0.375, 0.2139], ["Ge", 0.375, 0.125, 0.2139], ["Ge", 0.125, 0.875, 0.2139], ["Ge", 0.375, 0.625, 0.2139], ["Ge", 0.625, 0.375, 0.2139], ["Ge", 0.875, 0.125, 0.2139], ["Ge", 0.625, 0.875, 0.2139], ["Ge", 0.875, 0.625, 0.2139], ["Ge", 0.0, 0.25, 0.1711], ["Ge", 0.25, 0.0, 0.1711], ["Ge", 0.0, 0.75, 0.1711], ["Ge", 0.25, 0.5, 0.1711], ["Ge", 0.5, 0.25, 0.1711], ["Ge", 0.75, 0.0, 0.1711], ["Ge", 0.5, 0.75, 0.1711], ["Ge", 0.75, 0.5, 0.1711], ["Ge", 0.125, 0.125, 0.1283], ["Ge", 0.375, 0.375, 0.1283], ["Ge", 0.125, 0.625, 0.1283], ["Ge", 0.375, 0.875, 0.1283], ["Ge", 0.625, 0.125, 0.1283], ["Ge", 0.875, 0.375, 0.1283], ["Ge", 0.625, 0.625, 0.1283], ["Ge", 0.875, 0.875, 0.1283], ["Ge", 0.0088, 0.9992, 0.0842], ["Ge", 0.2471, 0.2531, 0.0812], ["Ge", 0.005, 0.4994, 0.0828], ["Ge", 0.2543, 0.742, 0.0841], ["Ge", 0.4919, 0.0134, 0.0863], ["Ge", 0.7547, 0.2445, 0.0842], ["Ge", 0.5004, 0.4992, 0.0832], ["Ge", 0.748, 0.7501, 0.0876], ["Ge", 0.1317, 0.3834, 0.0343], ["Ge", 0.3691, 0.1245, 0.0365], ["Ge", 0.1361, 0.8706, 0.0413], ["Ge", 0.3791, 0.6232, 0.0378], ["Ge", 0.624, 0.3656, 0.0415], ["Ge", 0.8964, 0.1348, 0.0413], ["Ge", 0.6282, 0.8901, 0.0514], ["Ge", 0.8721, 0.6288, 0.0444], ["Ge", 0.9889, 0.2779, 0.9897], ["Ge", 0.2757, 0.9673, 0.9934], ["Ge", 0.9789, 0.7705, 0.0024], ["Ge", 0.2752, 0.4906, 0.9854], ["Ge", 0.4809, 0.2671, 0.9929], ["Ge", 0.778, 0.9838, 0.0098], ["Ge", 0.4991, 0.7846, 0.0073], ["Ge", 0.7665, 0.483, 0.0041], ["Ga", 0.725, 0.9828, 0.5866], ["Ga", 0.3918, 0.8296, 0.5226], ["N", 0.11, 0.0544, 0.8721], ["O", 0.7092, 0.5783, 0.7454], ["O", 0.1616, 0.9027, 0.7378], ["O", 0.8083, 0.5797, 0.672], ["O", 0.187, 0.9999, 0.952], ["O", 0.6476, 0.5789, 0.539], ["Ga", 0.3377, 0.0931, 0.5548], ["Ga", 0.3847, 0.5354, 0.9007], ["Al", 0.6824, 0.1407, 0.7358], ["O", 0.03, 0.2698, 0.7234], ["O", 0.5281, 0.2076, 0.942], ["O", 0.7611, 0.2313, 0.4781], ["Al", 0.9334, 0.8663, 0.6302], ["O", 0.391, 0.5098, 0.6726], ["O", 0.8675, 0.4418, 0.8151], ["Al", 0.1586, 0.1266, 0.9221], ["O", 0.8714, 0.8752, 0.987], ["O", 0.2517, 0.7773, 0.9031], ["Al", 0.5358, 0.6605, 0.57], ["O", 0.8595, 0.2956, 0.6599], ["O", 0.2871, 0.2027, 0.9149], ["Ga", 0.0101, 0.6893, 0.5588], ["Ga", 0.5478, 0.0982, 0.5086], ["N", 0.46, 0.2305, 0.5346], ["Ga", 0.8178, 0.4327, 0.9268], ["Ga", 0.8308, 0.8006, 0.5131], ["O", 0.2533, 0.8059, 0.8017], ["Al", 0.1446, 0.676, 0.9213], ["Al", 0.4172, 0.6838, 0.7012], ["Al", 0.265, 0.3441, 0.7937], ["Al", 0.1851, 0.038, 0.7624], ["N", 0.096, 0.0189, 0.4755], ["Al", 0.7969, 0.8019, 0.7959], ["Al", 0.8084, 0.6315, 0.6216], ["Ga", 0.1318, 0.8924, 0.5099], ["O", 0.4427, 0.0938, 0.6919], ["N", 0.5093, 0.2752, 0.6253], ["O", 0.4862, 0.7005, 0.5153], ["Al", 0.6885, 0.2946, 0.651], ["O", 0.9329, 0.7218, 0.6067], ["O", 0.7182, 0.2843, 0.5974], ["O", 0.3513, 0.6087, 0.8458], ["Al", 0.2727, 0.8007, 0.7503], ["Ga", 0.8907, 0.6927, 0.7069], ["O", 0.4822, 0.6727, 0.9142], ["O", 0.4104, 0.8841, 0.8673], ["O", 0.1535, 0.6199, 0.5519], ["Ga", 0.7832, 0.2003, 0.866], ["Al", 0.8777, 0.3272, 0.487], ["O", 0.2721, 0.2802, 0.663], ["O", 0.0174, 0.2759, 0.4888], ["Ga", 0.0528, 0.9075, 0.8827], ["N", 0.6725, 0.2708, 0.8278], ["Ga", 0.8994, 0.7147, 0.9068], ["O", 0.6411, 0.7754, 0.7866], ["O", 0.209, 0.9473, 0.5557], ["O", 0.3719, 0.7873, 0.6577], ["O", 0.389, 0.3826, 0.9743], ["Al", 0.1526, 0.5504, 0.7318], ["Ga", 0.931, 0.3894, 0.703], ["Al", 0.1839, 0.2687, 0.7073], ["O", 0.4382, 0.5421, 0.5896], ["Al", 0.6094, 0.6438, 0.4912], ["Al", 0.961, 0.1403, 0.7425], ["O", 0.8155, 0.1601, 0.7609], ["O", 0.6302, 0.0942, 0.5591], ["N", 0.2469, 0.5545, 0.9355], ["O", 0.2953, 0.2758, 0.7464], ["O", 0.4114, 0.8846, 0.4458], ["O", 0.0448, 0.213, 0.9459], ["Ga", 0.4016, 0.1538, 0.7422], ["Al", 0.2512, 0.4507, 0.6544], ["O", 0.8824, 0.4436, 0.4526], ["N", 0.85, 0.5584, 0.8934], ["Ga", 0.931, 0.1343, 0.6429], ["N", 0.5899, 0.0846, 0.454], ["Al", 0.0639, 0.1597, 0.8328], ["Ga", 0.487, 0.4416, 0.6345], ["Al", 0.3634, 0.545, 0.797], ["Ga", 0.5577, 0.8941, 0.7618], ["O", 0.8165, 0.3809, 0.7429], ["N", 0.7223, 0.7427, 0.4742], ["O", 0.8931, 0.8772, 0.4496], ["O", 0.1004, 0.1316, 0.6274], ["O", 0.4627, 0.6082, 0.7628], ["Al", 0.2694, 0.5314, 0.5791], ["O", 0.1126, 0.5717, 0.4626], ["N", 0.4703, 0.401, 0.8891], ["O", 0.9883, 0.2928, 0.5897], ["O", 0.5524, 0.1912, 0.7614], ["N", 0.8707, 0.0083, 0.6122], ["O", 0.831, 0.5051, 0.5938], ["Al", 0.5685, 0.1546, 0.8146], ["O", 0.6945, 0.5233, 0.9556], ["N", 0.9441, 0.0425, 0.6984], ["Ga", 0.3983, 0.014, 0.8353], ["O", 0.8405, 0.6592, 0.8086], ["O", 0.7257, 0.7697, 0.8988], ["Ga", 0.8639, 0.532, 0.7681], ["O", 0.6698, 0.1707, 0.6832], ["Al", 0.5771, 0.2339, 0.5768], ["O", 0.8049, 0.9117, 0.8304], ["O", 0.8879, 0.6385, 0.5269], ["O", 0.4249, 0.8282, 0.737], ["N", 0.2442, 0.6773, 0.7143], ["O", 0.6244, 0.7465, 0.9794], ["O", 0.2616, 0.2326, 0.4768], ["O", 0.7353, 0.8635, 0.5509], ["N", 0.4006, 0.8756, 0.9742], ["N", 0.881, 0.394, 0.9775], ["Ga", 0.386, 0.1784, 0.6449], ["Ga", 0.6552, 0.7916, 0.6534], ["O", 0.4382, 0.794, 0.5774], ["O", 0.6605, 0.6821, 0.6104], ["O", 0.458, 0.1601, 0.8537], ["O", 0.5749, 0.6814, 0.688], ["O", 0.9948, 0.8294, 0.5303], ["O", 0.0192, 0.7026, 0.9543], ["N", 0.1064, 0.8734, 0.645], ["Ga", 0.1777, 0.991, 0.6091], ["Ga", 0.8126, 0.3008, 0.7945], ["Ga", 0.3646, 0.3407, 0.5063], ["Al", 0.6745, 0.1531, 0.934], ["Al", 0.585, 0.0354, 0.6782], ["O", 0.5794, 0.5292, 0.4596], ["O", 0.1674, 0.2679, 0.8218], ["Ga", 0.3031, 0.7629, 0.8496], ["O", 0.8682, 0.8146, 0.748], ["Ga", 0.099, 0.9756, 0.6915], ["O", 0.9083, 0.8881, 0.906], ["O", 0.1898, 0.1052, 0.7128], ["N", 0.6593, 0.979, 0.7248], ["N", 0.8242, 0.8103, 0.6694], ["Al", 0.6696, 0.5569, 0.695], ["O", 0.5429, 0.0005, 0.8056], ["O", 0.1571, 0.432, 0.6963], ["Ga", 0.5527, 0.3988, 0.8415], ["O", 0.0526, 0.0886, 0.7827], ["O", 0.4215, 0.9917, 0.5201], ["O", 0.7041, 0.0633, 0.9729], ["O", 0.2247, 0.495, 0.7767], ["Ga", 0.2143, 0.7337, 0.6584], ["O", 0.0528, 0.7366, 0.8797], ["Al", 0.6066, 0.6249, 0.7821], ["O", 0.4113, 0.3977, 0.8061], ["Al", 0.2069, 0.6041, 0.5015], ["Al", 0.7909, 0.5313, 0.5423], ["O", 0.3943, 0.3758, 0.4472], ["O", 0.213, 0.5942, 0.6285], ["O", 0.2989, 0.4851, 0.5224], ["O", 0.3258, 0.0576, 0.7835], ["O", 0.1982, 0.1878, 0.5509], ["Al", 0.1341, 0.2608, 0.5941], ["N", 0.5947, 0.9374, 0.6343], ["N", 0.9824, 0.5615, 0.7277], ["N", 0.3438, 0.0439, 0.6117], ["Ga", 0.4003, 0.8173, 0.9223], ["Ga", 0.121, 0.1667, 0.4994], ["Al", 0.7944, 0.5518, 0.8435], ["O", 0.6378, 0.538, 0.8265], ["O", 0.759, 0.2774, 0.9142], ["Ga", 0.4338, 0.8973, 0.6201], ["Al", 0.4209, 0.2516, 0.901], ["N", 0.2505, 0.7685, 0.4912], ["O", 0.2243, 0.3927, 0.6011], ["O", 0.9137, 0.2116, 0.8349], ["Ga", 0.8194, 0.9304, 0.7106], ["O", 0.6304, 0.4352, 0.6659], ["Ga", 0.6396, 0.6687, 0.9325], ["Al", 0.7727, 0.915, 0.8813], ["O", 0.7154, 0.0639, 0.8899], ["O", 0.8265, 0.3857, 0.5325], ["Al", 0.8536, 0.3516, 0.5845]]}, "structure_after_r2scan": {"lattice_angstrom": [[11.361, 0.0, 0.0], [0.0, 11.361, 0.0], [0.0, 0.0, 33.194]], "sites_fractional": [["Ge", 0.9936, 0.9822, 0.4334], ["Ge", 0.2728, 0.2679, 0.4261], ["Ge", 0.9965, 0.5038, 0.4321], ["Ge", 0.2865, 0.7906, 0.4343], ["Ge", 0.5014, 0.9922, 0.4203], ["Ge", 0.7004, 0.1942, 0.4346], ["Ge", 0.4898, 0.4767, 0.4221], ["Ge", 0.7744, 0.7737, 0.4264], ["Ge", 0.118, 0.3753, 0.3886], ["Ge", 0.3741, 0.1232, 0.3828], ["Ge", 0.1291, 0.8758, 0.3884], ["Ge", 0.3723, 0.63, 0.3889], ["Ge", 0.6289, 0.3556, 0.3861], ["Ge", 0.8693, 0.1182, 0.3919], ["Ge", 0.634, 0.873, 0.3814], ["Ge", 0.8831, 0.6288, 0.3862], ["Ge", 0.9953, 0.2459, 0.3453], ["Ge", 0.2457, 0.9991, 0.3421], ["Ge", 0.0054, 0.7507, 0.3426], ["Ge", 0.2467, 0.5013, 0.3445], ["Ge", 0.4998, 0.2488, 0.3407], ["Ge", 0.7553, 0.003, 0.3416], ["Ge", 0.4999, 0.7472, 0.3426], ["Ge", 0.7519, 0.4984, 0.3447], ["Ge", 0.125, 0.125, 0.2995], ["Ge", 0.375, 0.375, 0.2995], ["Ge", 0.125, 0.625, 0.2995], ["Ge", 0.375, 0.875, 0.2995], ["Ge", 0.625, 0.125, 0.2995], ["Ge", 0.875, 0.375, 0.2995], ["Ge", 0.625, 0.625, 0.2995], ["Ge", 0.875, 0.875, 0.2995], ["Ge", 0.0, 0.0, 0.2567], ["Ge", 0.25, 0.25, 0.2567], ["Ge", 0.0, 0.5, 0.2567], ["Ge", 0.25, 0.75, 0.2567], ["Ge", 0.5, 0.0, 0.2567], ["Ge", 0.75, 0.25, 0.2567], ["Ge", 0.5, 0.5, 0.2567], ["Ge", 0.75, 0.75, 0.2567], ["Ge", 0.125, 0.375, 0.2139], ["Ge", 0.375, 0.125, 0.2139], ["Ge", 0.125, 0.875, 0.2139], ["Ge", 0.375, 0.625, 0.2139], ["Ge", 0.625, 0.375, 0.2139], ["Ge", 0.875, 0.125, 0.2139], ["Ge", 0.625, 0.875, 0.2139], ["Ge", 0.875, 0.625, 0.2139], ["Ge", 0.0, 0.25, 0.1711], ["Ge", 0.25, 0.0, 0.1711], ["Ge", 0.0, 0.75, 0.1711], ["Ge", 0.25, 0.5, 0.1711], ["Ge", 0.5, 0.25, 0.1711], ["Ge", 0.75, 0.0, 0.1711], ["Ge", 0.5, 0.75, 0.1711], ["Ge", 0.75, 0.5, 0.1711], ["Ge", 0.125, 0.125, 0.1283], ["Ge", 0.375, 0.375, 0.1283], ["Ge", 0.125, 0.625, 0.1283], ["Ge", 0.375, 0.875, 0.1283], ["Ge", 0.625, 0.125, 0.1283], ["Ge", 0.875, 0.375, 0.1283], ["Ge", 0.625, 0.625, 0.1283], ["Ge", 0.875, 0.875, 0.1283], ["Ge", 0.0064, 0.0017, 0.0841], ["Ge", 0.2435, 0.2551, 0.0814], ["Ge", 0.0014, 0.5014, 0.0833], ["Ge", 0.2523, 0.744, 0.0837], ["Ge", 0.4907, 0.0135, 0.0862], ["Ge", 0.7524, 0.2441, 0.0853], ["Ge", 0.4971, 0.5006, 0.0838], ["Ge", 0.744, 0.7537, 0.088], ["Ge", 0.1239, 0.3846, 0.0341], ["Ge", 0.363, 0.1237, 0.0367], ["Ge", 0.1306, 0.8715, 0.0404], ["Ge", 0.3791, 0.6269, 0.0371], ["Ge", 0.6176, 0.3622, 0.0435], ["Ge", 0.8907, 0.1359, 0.0411], ["Ge", 0.6229, 0.8892, 0.0499], ["Ge", 0.8647, 0.6289, 0.0452], ["Ge", 0.9784, 0.2817, 0.99], ["Ge", 0.2689, 0.9684, 0.9924], ["Ge", 0.9674, 0.7723, 0.0036], ["Ge", 0.2662, 0.4977, 0.9874], ["Ge", 0.469, 0.2725, 0.9946], ["Ge", 0.7698, 0.9881, 0.0095], ["Ge", 0.4985, 0.7847, 0.0041], ["Ge", 0.7569, 0.4808, 0.0076], ["Ga", 0.7146, 0.9826, 0.583], ["Ga", 0.383, 0.8344, 0.5229], ["N", 0.1025, 0.0647, 0.8699], ["O", 0.6885, 0.5887, 0.7466], ["O", 0.1382, 0.9182, 0.7364], ["O", 0.7858, 0.596, 0.6742], ["O", 0.1813, 0.005, 0.9508], ["O", 0.6403, 0.5752, 0.5418], ["Ga", 0.3347, 0.1034, 0.555], ["Ga", 0.3692, 0.5449, 0.9011], ["Al", 0.6629, 0.1547, 0.7366], ["O", 0.0068, 0.2856, 0.7202], ["O", 0.5117, 0.2136, 0.9428], ["O", 0.746, 0.2438, 0.4816], ["Al", 0.9238, 0.8656, 0.6291], ["O", 0.3603, 0.4889, 0.671], ["O", 0.8411, 0.4598, 0.8203], ["Al", 0.1464, 0.133, 0.9221], ["O", 0.8612, 0.8762, 0.987], ["O", 0.2368, 0.7821, 0.9032], ["Al", 0.5262, 0.6653, 0.5704], ["O", 0.8255, 0.349, 0.6599], ["O", 0.2701, 0.2166, 0.9163], ["Ga", 0.9995, 0.6889, 0.559], ["Ga", 0.54, 0.1053, 0.5081], ["N", 0.4507, 0.2357, 0.5353], ["Ga", 0.7889, 0.4397, 0.9302], ["Ga", 0.8218, 0.7959, 0.5116], ["O", 0.222, 0.8191, 0.8028], ["Al", 0.1286, 0.6831, 0.922], ["Al", 0.4038, 0.7193, 0.7064], ["Al", 0.2459, 0.3562, 0.7909], ["Al", 0.1619, 0.0524, 0.7615], ["N", 0.0896, 0.016, 0.4766], ["Al", 0.7778, 0.8189, 0.7959], ["Al", 0.7925, 0.6395, 0.6227], ["Ga", 0.1238, 0.8849, 0.5084], ["O", 0.4236, 0.1064, 0.6918], ["N", 0.4883, 0.2789, 0.6253], ["O", 0.4841, 0.7074, 0.5172], ["Al", 0.6667, 0.3142, 0.6533], ["O", 0.9216, 0.7214, 0.6076], ["O", 0.7009, 0.2899, 0.6009], ["O", 0.3302, 0.6183, 0.8445], ["Al", 0.2446, 0.8166, 0.7515], ["Ga", 0.8716, 0.7062, 0.7077], ["O", 0.4742, 0.6767, 0.9111], ["O", 0.3897, 0.8935, 0.8658], ["O", 0.1448, 0.6258, 0.5503], ["Ga", 0.7621, 0.2139, 0.8665], ["Al", 0.8709, 0.3267, 0.4933], ["O", 0.2256, 0.2739, 0.6543], ["O", 0.0061, 0.266, 0.494], ["Ga", 0.0403, 0.9193, 0.8813], ["N", 0.6527, 0.2831, 0.828], ["Ga", 0.8786, 0.7387, 0.9086], ["O", 0.6223, 0.7909, 0.7864], ["O", 0.2051, 0.9317, 0.5543], ["O", 0.3582, 0.804, 0.6601], ["O", 0.3784, 0.3879, 0.9762], ["Al", 0.1353, 0.5631, 0.7305], ["Ga", 0.9081, 0.4132, 0.7033], ["Al", 0.16, 0.2814, 0.7045], ["O", 0.4227, 0.5493, 0.5895], ["Al", 0.6018, 0.6383, 0.4931], ["Al", 0.94, 0.1563, 0.7398], ["O", 0.7969, 0.1752, 0.7605], ["O", 0.6213, 0.0995, 0.5593], ["N", 0.234, 0.5634, 0.9371], ["O", 0.2765, 0.2915, 0.7426], ["O", 0.409, 0.8869, 0.4465], ["O", 0.0297, 0.2134, 0.946], ["Ga", 0.3807, 0.1664, 0.7418], ["Al", 0.222, 0.465, 0.6504], ["O", 0.8796, 0.4461, 0.4599], ["N", 0.7889, 0.5839, 0.8998], ["Ga", 0.9296, 0.125, 0.6344], ["N", 0.587, 0.088, 0.4547], ["Al", 0.0459, 0.1721, 0.8317], ["Ga", 0.4627, 0.4446, 0.6333], ["Al", 0.3437, 0.5573, 0.7956], ["Ga", 0.5405, 0.9126, 0.7625], ["O", 0.8072, 0.3974, 0.7474], ["N", 0.7156, 0.7316, 0.4736], ["O", 0.8843, 0.8736, 0.451], ["O", 0.0952, 0.1067, 0.6283], ["O", 0.4421, 0.6267, 0.7622], ["Al", 0.2576, 0.5388, 0.5766], ["O", 0.1055, 0.5742, 0.4617], ["N", 0.4534, 0.4102, 0.889], ["O", 0.973, 0.2718, 0.6062], ["O", 0.5312, 0.2029, 0.762], ["N", 0.8609, 0.0017, 0.6077], ["O", 0.8195, 0.5107, 0.598], ["Al", 0.5468, 0.167, 0.8154], ["O", 0.6697, 0.5145, 0.9624], ["N", 0.9265, 0.0571, 0.6954], ["Ga", 0.3733, 0.0269, 0.8356], ["O", 0.8175, 0.676, 0.8108], ["O", 0.7129, 0.7943, 0.8973], ["Ga", 0.8461, 0.5476, 0.7715], ["O", 0.6522, 0.1876, 0.6845], ["Al", 0.5659, 0.2374, 0.578], ["O", 0.791, 0.9327, 0.8286], ["O", 0.8768, 0.6341, 0.5293], ["O", 0.4007, 0.8498, 0.7407], ["N", 0.2307, 0.691, 0.7152], ["O", 0.6187, 0.7497, 0.9735], ["O", 0.2521, 0.233, 0.4791], ["O", 0.7232, 0.8592, 0.5494], ["N", 0.393, 0.8757, 0.9729], ["N", 0.8716, 0.3994, 0.9778], ["Ga", 0.3641, 0.1829, 0.6439], ["Ga", 0.6425, 0.8038, 0.6534], ["O", 0.4283, 0.7981, 0.5786], ["O", 0.6453, 0.6904, 0.612], ["O", 0.4368, 0.1708, 0.8544], ["O", 0.5568, 0.7011, 0.6905], ["O", 0.9847, 0.8275, 0.5301], ["O", 0.0, 0.7084, 0.9538], ["N", 0.0936, 0.8736, 0.6453], ["Ga", 0.1734, 0.9777, 0.6058], ["Ga", 0.7961, 0.3152, 0.7965], ["Ga", 0.3585, 0.3463, 0.5051], ["Al", 0.6575, 0.1593, 0.9349], ["Al", 0.5686, 0.0514, 0.6776], ["O", 0.557, 0.517, 0.4665], ["O", 0.1476, 0.2808, 0.8191], ["Ga", 0.2828, 0.7725, 0.849], ["O", 0.8469, 0.8285, 0.7479], ["Ga", 0.085, 0.993, 0.6873], ["O", 0.8967, 0.9125, 0.905], ["O", 0.1698, 0.1204, 0.7126], ["N", 0.6418, 0.9936, 0.7247], ["N", 0.8114, 0.8224, 0.6692], ["Al", 0.6462, 0.5716, 0.6959], ["O", 0.5207, 0.014, 0.8064], ["O", 0.1346, 0.4451, 0.6939], ["Ga", 0.5309, 0.4099, 0.8407], ["O", 0.0296, 0.1052, 0.7811], ["O", 0.4152, 0.9975, 0.5212], ["O", 0.6946, 0.0677, 0.9725], ["O", 0.2058, 0.5065, 0.7752], ["Ga", 0.2025, 0.7427, 0.6589], ["O", 0.0322, 0.7463, 0.8808], ["Al", 0.5858, 0.6409, 0.782], ["O", 0.3921, 0.4097, 0.8044], ["Al", 0.2, 0.6074, 0.4999], ["Al", 0.7842, 0.5238, 0.5455], ["O", 0.3827, 0.3742, 0.4469], ["O", 0.1977, 0.6087, 0.6271], ["O", 0.2907, 0.4894, 0.5217], ["O", 0.3023, 0.073, 0.7836], ["O", 0.1865, 0.1845, 0.556], ["Al", 0.1327, 0.2561, 0.6028], ["N", 0.5834, 0.9491, 0.635], ["N", 0.9638, 0.577, 0.7295], ["N", 0.3335, 0.046, 0.6109], ["Ga", 0.3911, 0.8191, 0.9207], ["Ga", 0.1147, 0.1615, 0.5022], ["Al", 0.7625, 0.5715, 0.8458], ["O", 0.611, 0.5541, 0.8266], ["O", 0.7385, 0.2859, 0.9154], ["Ga", 0.4252, 0.9043, 0.6198], ["Al", 0.4047, 0.2618, 0.9023], ["N", 0.2467, 0.7686, 0.4901], ["O", 0.1972, 0.4067, 0.5988], ["O", 0.8956, 0.2263, 0.8362], ["Ga", 0.8034, 0.945, 0.7091], ["O", 0.601, 0.4514, 0.6672], ["Ga", 0.6387, 0.664, 0.9278], ["Al", 0.7598, 0.9341, 0.8797], ["O", 0.6947, 0.077, 0.8892], ["O", 0.8342, 0.3788, 0.5418], ["Al", 0.8437, 0.3562, 0.5977]]}, "definitions": "The barrier for holes is the channel's valence edge less the insulator's, and that for electrons is the insulator's conduction edge less the channel's. By our own rule, the glass's valence edge passes over one filled level for every 20 anions, which in oxides usually puts it 0.2 to 0.7 eV under the highest, and with nitrogen can put it further. Its conduction edge passes over up to as many empty levels that are spread over fewer than ten atoms.", "run_times": ["r²SCAN and HSE06 on the channel's crystal in our DFT code (8 atoms): 44 s on 16 vCPUs (Intel Xeon).", "melt, quench and vibrations of the glass with PET-MAD, 6 runs (128 atoms): 2,276 to 3,330 s each on 4 vCPUs (AMD EPYC).", "r²SCAN relaxation of the glass in our DFT code, 6 runs (128 atoms): 139 to 602 s each on 16 vCPUs (AMD EPYC, Intel Xeon).", "levels of the glass in our DFT code, once with HSE06 and twice with dielectric-dependent PBE0, 6 runs (128 atoms): 248 to 465 s each on 16 vCPUs (AMD EPYC, Intel Xeon).", "melt and quench of the insulator on the channel with PET-MAD, 10 runs (263 atoms): 758 to 1,492 s each on 16 vCPUs (AMD EPYC, Intel Xeon).", "r²SCAN relaxation of the stack in our DFT code, 10 runs (263 atoms): 304 to 744 s each on 16 vCPUs (AMD EPYC, Intel Xeon)."]}